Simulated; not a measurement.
{"formula": "TiGeO4", "space_group": "P2_1/c", "property": "point defect", "of": {"defect": "F on O's site", "site": ["O", "4e", 0.1603, 0.1864, 0.3554]}, "method": {"name": "r²SCAN supercell at one k-point, searched from several starting structures in PBEsol, relaxed in VASP, given its energies by single points in our DFT code, corrected for its size, and set against HSE06's band edges", "program": "VASP 6.6.1 for the supercells' structures, with our DFT code for their energies, our DFT code for the band edges and the permittivity, and pydefect 0.10.1 for the correction", "known_error": "Twenty donors' levels were 0.15 eV from measured ones on average, but the seven deeper than 0.1 eV were 0.4 off and the worst 1.4; formation energies were 0.5 eV off for Schottky and Frenkel pairs, nearly all in halides, and a like calculation of neutral oxygen vacancies was 0.8 eV off. All those tests but the oxygen vacancies' had VASP's energies for the supercells, and not our DFT code's. The cells weren't relaxed again in our DFT code, which would usually change the energies only slightly. A capture's relaxation and emission peak are more sensitive to that."}, "notes": ["Charges from +1 to −1 were calculated, in a supercell of 96 atoms whose images lie 10.7 Å apart. There, at one mean-value k-point, away from Γ, VASP relaxed eleven defect structures with PBEsol, and then, with r²SCAN, the best at each charge that the defect held. A relaxation stops, often at its first step in the second functional, once it is predicted to gain under 4 meV more in the first or 8 meV in the second, and that gain is counted. One that runs out of steps may have up to 50 meV left. The size correction (after Kumagai and Oba) uses a static permittivity of 33 to 188 by axis. Of two sites it is on the one that is lowest at a charge of +1, by 0.03 eV in PBEsol. Its other charges were started only there, and on another site its levels may differ.", "Only the nearest neighbours are listed, so longer bonds may be left out. In such a compound of Ti, HSE06's gap may be too wide as well as too narrow, and the levels' depths err with it. The edges' error also passes into the formation energies of charged states, and of those with a shallow or localised carrier.", "The remaining notes are on the crystal's structure and ground state.", "The gap in r²SCAN is typically 20 to 30% too narrow, by our tests."], "caution": "Some of these results are doubtful; see the notes after them.", "structure": {"cell": {"a": 5.373, "b": 4.492, "c": 5.347, "beta": 113.47}, "sites": [["Ti", "2a", 0, 0, 0], ["Ge", "2d", 0.5, 0, 0.5], ["O", "4e", 0.1603, 0.1864, 0.3554], ["O", "4e", 0.3534, 0.7023, 0.6571]], "relaxed_in": "r²SCAN", "starting_structure": "a calculated one from the Alexandria database"}, "values": {"host_band_gap_eV": 3.22, "stable_charges": [1, 0], "further_charges_may_be_stable": true, "transition_levels": [{"charges": "+1/0", "above_valence_band_eV": 2.92, "below_conduction_band_eV": 0.3, "kind": "electron localised at the defect"}], "formation_energy_with_fermi_level_at_valence_band_top_eV": {"+1": -2.39, "0": 0.53}, "formation_energy_with_fermi_level_in_mid_gap_eV": -0.78, "growth_for_these_energies": {"favours_the_defect": "most", "chemical_potentials_from_elements_at_0_K_eV": {"F": -3.5, "O": -2.73}, "in_equilibrium_with": ["the phases into which the crystal would decompose, in its place", "elemental Ge", "solid GeO₂ from the Materials Project", "solid TiO₂ from the Materials Project", "solid TiOF₂ from our own calculations"]}, "unpaired_electrons": {"+1": 0, "0": 1}, "capture_of_a_carrier": {"charge_before": 0, "captures": "hole", "zero_phonon_line_eV": 2.92, "relaxation_energy_eV": 0.8, "mean_phonon_energy_meV": 80, "huang_rhys_factor": 10.0, "classical_barrier_to_nonradiative_capture_eV": 1.4, "emission_peak_if_radiative_eV": 2.12, "emission_width_at_300_K_eV": 0.62}}, "ground_state": {"method": "r²SCAN", "program": "our DFT code", "energy_above_hull_meV_per_atom": 46, "magnetic_order": "none"}, "notes_on_the_results": {"notes": ["Aligned by the mean electrostatic potential, HSE06's valence-band top lies 0.76 eV below r²SCAN's, and its conduction-band bottom 0.53 eV above r²SCAN's, whose gap is 1.93 eV with the supercell's settings. Unless it is said below, a deep level stays put while those edges move, so its depth changes by that edge's shift.", "The formation energies and levels are from single points in our DFT code with r²SCAN, at the same k-point, on the structures that VASP relaxed: the perfect cell's and the defect's at a charge of +1, and also as the trapped electron distorts it. The elements' energies are our DFT code's too, as the chemical potentials are. The structures, the spins, the orbitals that decide which states count and the relaxation that follows a capture are VASP's. So are r²SCAN's own gap and band edges above.", "At the level (+1/0) the electron is localised on a single Ti (one with 1 F and 5 O neighbours). Its energy is taken from the orbital that it fills, in the distorted cell with that orbital empty, since r²SCAN would spread it out, and moves with the conduction-band bottom from r²SCAN to HSE06. It isn't known whether the defect can turn negative, since no starting structure put a second electron into the first one's distortion.", "At a charge of +1, it has 1 Ge at 1.98 Å and 2 Ti at 2.11 Å, where O had 1 Ge at 1.87 Å and 2 Ti at 1.94 to 1.96 Å. At a charge of 0 the defect has the localised electron. 87% of its orbital is on one Ti. The Ti's 5 bonds to O, of 1.82 to 1.97 Å, lengthen by between 0.03 and 0.13 Å, and its bond to F, of 2.12 Å, shortens by 0.05 Å.", "These energies put the crystal 46 meV per atom above its competing phases of other formulas, so it is taken as level with them, which narrows the chemical potentials' range or fixes them.", "At a charge of 0 the defect can capture a hole from the valence-band top, which frees 2.92 eV. The atoms then move, by 1.6 amu^½ Å in mass-weighted distance, and give 0.80 eV to phonons, so the emission peaks at 2.12 eV. Of that relaxation, 0.33 eV is the correction for the cell's size, mostly for the ions' polarisation beyond it. The motion and its forces are only those within the cell. By the forces that set off that motion, the phonons' mean energy is 80 meV, and so the Huang–Rhys factor is 10. That makes the band 0.60 eV wide at half its height in the cold, and 0.62 eV at 300 K. The two states' parabolas cross 1.4 eV up, which is the classical barrier to capture without light. Any error in HSE06's gap passes into these energies. Stiff modes rule the phonons' mean energy, so the Huang–Rhys factor is a lower bound. In our tests in GaN, this method's emission peaks were 0.15 to 0.9 eV too low.", "At a charge of −1 the extra electrons spread widely from each of the search's usual starting structures that settled in PBEsol, whose conduction band lies too low. So four distorted starting structures were relaxed again at a k-point where that band lies 0.06 eV higher. None gave a settled structure with those electrons localised in the gap. A DX centre isn't ruled out.", "F₂ and O₂ are taken as no richer than at 1000 K and 1 bar, and all else is at 0 K. With the Fermi level less than 2.39 eV above the valence-band top its energy is below zero, so it would form until it had pushed the Fermi level back."]}, "run_times": {"this_property": ["Our DFT code, r²SCAN single point (12 atoms, 72 k-points): 7 s on 4 vCPUs (Intel Xeon).", "Our DFT code, HSE06 single point with band energies (12 atoms, 90 k-points, bands at 1 k-point): 43 s on 16 vCPUs (Intel Xeon).", "Our DFT code, r²SCAN single point with band energies (12 atoms, 160 k-points, bands at 4 k-points): 13 s on 4 vCPUs (Intel Xeon).", "Our DFT code, r²SCAN DFPT Γ-point phonons, permittivity and Born charges with their ground state (12 atoms, 120 k-points, further k-points of its own for the field's response): 38 s on 16 vCPUs (AMD EPYC).", "Our DFT code, r²SCAN DFPT Γ-point phonons with their ground state (12 atoms, 480 k-points): 62 s on 16 vCPUs (AMD EPYC).", "pydefect, finite-size charge corrections, 14 runs: 2 to 4 s each on 4 vCPUs, summing to 31 s.", "Our DFT code, r²SCAN single point, 3 runs (96 atoms, 1 k-point): from 27 s (charged cell) to 2.5 min on 4 vCPUs (Intel Xeon), summing to 3.4 min.", "Our DFT code, r²SCAN single point with band energies (12 atoms, 160 k-points, bands at 18 k-points): 21 s on 4 vCPUs (Intel Xeon).", "Its runs, timed or not, include those on the perfect crystal, and any on an element, but not those behind its hull of competing phases."]}}